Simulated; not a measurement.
{"formula": "Ti2MnPt3", "space_group": "P4/mmm", "property": "Bader charges", "method": {"name": "r²SCAN, with Bader's analysis of the density", "program": "our DFT code", "known_error": "In our tests on over 100 crystals, our DFT code's and VASP's mean charges of an element differed by 0.01 e in the median, and by about 0.3 e at most, in perchlorates, where our DFT code's match a calculation with all the electrons."}, "notes": ["Sites are numbered by element in the order of the structure's list, and are given only where an element's atoms differ by 0.05 e or more.", "A Bader charge is not an oxidation state: in a salt it's usually smaller, and in an alloy it also counts how the atoms share the space.", "Our own script averages the atoms' charges, and gives any maximum of the density on a bond between two like atoms of a non-metal or metalloid to those atoms.", "Electrons between the atoms, as in an electride, count as an atom's unless the density has a maximum there.", "The values leave out spin–orbit coupling.", "The remaining notes are on the crystal's structure and ground state.", "r²SCAN can give a metal moments that are too large, or that the real one lacks, and can choose the wrong order."], "caution": "The crystal's structure or ground state is in some doubt; see the notes after the results.", "values": {"mean_charges_e": {"Ti": 1.43, "Mn": 0.9, "Pt": -1.26}, "charges_of_unlike_sites_e": {"Pt1": -1.42, "Pt2": -1.17}, "mean_basin_volumes_Å3": {"Ti": 9.7, "Mn": 10.6, "Pt": 20.3}}, "structure": {"cell": {"a": 2.822, "c": 11.419}, "sites": [["Ti", "2g", 0, 0, 0.3306], ["Mn", "1a", 0, 0, 0], ["Pt", "1d", 0.5, 0.5, 0.5], ["Pt", "2h", 0.5, 0.5, 0.165]], "relaxed_in": "r²SCAN", "starting_structure": "a calculated one from the Alexandria database"}, "ground_state": {"method": "r²SCAN", "program": "our DFT code", "energy_above_hull_meV_per_atom": 9, "magnetic_order": "ferrimagnetic", "kind_of_order_is_decided_in_this_method": false}, "notes_on_the_results": {"notes": ["The remaining notes are on the crystal's structure and ground state.", "The magnetic order is undecided, since the lowest states are too close to rank with confidence."]}, "run_times": {"this_property": ["Our DFT code, r²SCAN single point with Bader charges (12 atoms, 675 k-points, spin-polarised): 37 s on 16 vCPUs (AMD EPYC)."]}}